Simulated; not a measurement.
{"title": "HCl turning OH into H₂O, with H₂O as the proton's relay, on hydroxylated monoclinic HfO₂(-111), with 2.3 terminal OH and 2.3 bridging OH per nm²", "sort": "an anion's removal by an acid", "process": "chemical etching, by neutral molecules or atoms in a vacuum, with no ions, light or solvent", "equation": "*Hf + *OH + HCl(g) + H₂O(g) → *Hf–Cl + H₂O(g) + H₂O(g)", "notation": "A star marks an atom that is bound to the rest of the solid, a dot a dangling bond, and (g) one molecule or atom in the gas.", "surface": "hydroxylated monoclinic HfO₂(-111), with 2.3 terminal OH and 2.3 bridging OH per nm².", "molecules": ["HCl, hydrogen chloride", "H₂O, water"], "series": [{"series": "A molecule parts over two of the surface's atoms (the proton's relay: H₂O; the surface: hydroxylated monoclinic HfO₂(-111), with 2.3 terminal OH and 2.3 bridging OH per nm²; the atoms to which its halves are drawn: Hf and OH)", "what_changes": "the etchant", "here": "HCl"}, {"series": "A molecule parts over two of the surface's atoms (the etchant: HCl; the surface: hydroxylated monoclinic HfO₂(-111), with 2.3 terminal OH and 2.3 bridging OH per nm²; the atoms to which its halves are drawn: Hf and OH)", "what_changes": "the proton's relay", "here": "H₂O"}, {"series": "A molecule parts over two of the surface's atoms (the etchant: HCl; the proton's relay: H₂O; the atoms to which its halves are drawn: a cation and OH)", "what_changes": "the surface and its site", "here": "hydroxylated monoclinic HfO₂(-111), with 2.3 terminal OH and 2.3 bridging OH per nm²; Hf and OH"}], "method": {"slab": "The slab was cut from the bulk crystal, with 3 trilayers, of which the lowest is held. Water was split on it, at places that were sought with the learned potential PET-MAD and ranked in r²SCAN+rVV10. Its back has the same ending, which is held too. For this record DFT relaxed all but the 45 held atoms of the slab's 126 (Hf₃₆H₁₂O₇₈), in a periodic cell of 11.87 by 12.09 Å at 114° (1.31 nm²) that is 27.5 Å high.", "dft": "Plane-wave PAW DFT, with a cutoff of 540 eV (around which the plane waves fade out), the Γ point alone, Gaussian smearing of 0.01 eV and a dipole correction. Each gas is one molecule in a box, at the same cutoff. Structures were converged on r²SCAN+rVV10's own forces, to 0.03 eV/Å unless a doubt says otherwise, by our optimiser, in which a learned potential only chooses the next point. Each energy is then a single point with a search for lower electronic states, magnetic ones included. The values in HSE06-D3(BJ), rev-vdW-DF2, RPBE and ωB97M-V are such single points on r²SCAN+rVV10's structures, and not those methods' own minima or saddles. RPBE has no dispersion term, so can put a state that dispersion binds, as it does a large adsorbed molecule, far too high.", "search": "Paths were searched with the potential PET-MAD (PET-MAD-S 1.6, learned from r²SCAN without spin), with D3(BJ) added. From 9 choices of reacting atoms it relaxed 128 poses with the bonds half made, tried to climb from 26 of them to saddles, and drove the bonds from 16 other starts, and found 15 paths, repeats included. The choices were of these sorts: over two bonded atoms; over two atoms that aren't bonded. One of the lowest paths was then tried in DFT. A lower path, or another reaction altogether, may exist. Any barrier between the gas and the path's start wasn't searched for in DFT. Beside those counts, a second search from 40 new starts, with another learned potential, offered DFT one further path. DFT also relaxed an adsorbed form that an earlier search had met on this surface, for this step or another. That gave the adsorbed complex, in which one gas lies 5.6 Å from the nearest of the surface's reacting atoms.", "zero_point_terms": "They are harmonic, from the vibrations of 15 atoms at and around the reacting bonds, with all the others held.", "warnings": "The optimiser's points go through the program's interface for dynamics, which can warn of a trajectory's energy whenever the search jumps to an unrelated structure. A real change of electronic state at a given structure shows against its single point, and is then listed as a doubt."}, "known_errors": ["This sort of step hasn't been checked against measurements. Where 17 saddles from the same search were set against experiments, mostly for small molecules on silicon and metals, r²SCAN+rVV10's energy from the gas was off by 0.38 eV on average (70% of their mean size), and too low in 16.", "In a random 44 steps with a whole barrier, a harder search from another seed moved that by a mean 0.04 eV (3%), and lowered no highest saddle by over 0.05 eV, but in two it found only a barrier 0.3 or 0.5 eV (5 or 48%) higher. Of eight with a partial or stray path, it lowered one by 1.05 eV (75% of those barriers' mean). Of 11 with no barrier, it gave a saddle in one. ", "Energies are electronic ones, extrapolated to no smearing, with no zero-point, thermal or entropy terms and no spin–orbit coupling. They hold for this slab and coverage, and the slab's size wasn't varied for this case."], "doubts": ["A terminal OH can lean over to bridge two Hf at almost no change of energy, so an adsorbate can move it. On the like face of ZrO₂ every OH is bridging."], "reacting_bonds": {"mechanism_searched": "The molecule's Cl goes to Hf. Its H goes to OH, which leaves as H₂O. The proton goes by way of H₂O, which takes it and gives up one of its own.", "site_and_mechanism": "over two atoms that aren't bonded", "bonds_to_form": ["Hf100–Cl127", "O129–H128", "O123–H130"], "bonds_to_break": ["Cl127–H128", "O129–H130"], "bonds_free_to_break_or_stay": ["O123–Hf99"]}, "outcome": "No barrier was found along this path. DFT followed it downhill to the reacted state. It starts 0.45 eV below the reactants apart, with the gas's nearest atom 3.0 Å from one of the surface's. The gas can also stay whole, as the adsorbed complex, and the barrier from that is unknown. The step's largest rise is from the path's end to the products apart.", "values": [{"quantity": "barrier from the path's start to its end", "definition": "No saddle was found, in r²SCAN+rVV10. The other methods didn't test that.", "eV": {"r²SCAN+rVV10": 0.0}}, {"quantity": "largest rise", "definition": "Each method's own largest rise from one state to a later one, between the reactants and the products, among the states that it calculated. In r²SCAN+rVV10 it's from the path's end to the products apart. In r²SCAN+rVV10 its surface after the step lies 0.42 eV above the lowest product found, so a better way to the gas may need up to that much less.", "eV": {"r²SCAN+rVV10": 2.68, "HSE06-D3(BJ)": 2.48, "rev-vdW-DF2": 2.34, "RPBE": 1.27, "ωB97M-V": 2.59}, "agreement": "The slab's 4 methods with dispersion span 0.34 eV, or 13% of r²SCAN+rVV10's value.", "zero_point_term_to_add_eV": {"r²SCAN+rVV10": -0.21}}, {"quantity": "adsorption energy", "definition": "The energy of the adsorbed complex less that of the reactants apart. It's negative where the gas binds, before it reacts. Only places near the reacting sites were searched.", "eV": {"HSE06-D3(BJ)": -1.72, "rev-vdW-DF2": -1.57, "RPBE": -0.69, "ωB97M-V": -1.71}, "zero_point_term_to_add_eV": {"r²SCAN+rVV10": 0.17}}, {"quantity": "reaction energy", "definition": "The energy of the products apart less that of the reactants apart. It's negative where the step releases energy. The surface after was relaxed from this path's end, and may not be in its lowest form.", "eV": {"r²SCAN+rVV10": -0.14, "HSE06-D3(BJ)": -0.27, "rev-vdW-DF2": -0.1, "RPBE": -0.2, "ωB97M-V": -0.19}, "agreement": "The slab's 4 methods with dispersion agree on the sign, and span 0.17 eV, or 121% of r²SCAN+rVV10's value. RPBE, without dispersion, has the same sign as r²SCAN+rVV10.", "zero_point_term_to_add_eV": {"r²SCAN+rVV10": 0.05}}, {"quantity": "reaction energy to the lowest product found", "definition": "The same equation's energy, to the lowest product found, which a separate search for this surface's adsorbed forms had reached, and DFT relaxed again here. No path to that product was calculated. This case's series take this value. Its route or site: over two atoms that aren't bonded. In it Hf92 is bonded to O104, O112, O73, O82, O121, O88 and O86; Hf97 is bonded to O95, O88, O105, O85, O109, O78 and Cl127; Hf108 is bonded to O82, O87, O110, O113, O121, O95 and O123; Cl127 is bonded to Hf97. The lowest product also has Hf92–O121, Hf106–O122, Hf108–O121 and Hf108–O123 formed, and Hf97–O121 parted, which its energy includes.", "eV": {"r²SCAN+rVV10": -0.55, "HSE06-D3(BJ)": -0.55, "rev-vdW-DF2": -0.43, "RPBE": -0.23, "ωB97M-V": -0.7}, "agreement": "The slab's 4 methods with dispersion agree on the sign, and span 0.27 eV, or 49% of r²SCAN+rVV10's value. RPBE, without dispersion, has the same sign as r²SCAN+rVV10."}, {"quantity": "reaction energy before anything leaves", "definition": "The energy of the path's end less that of the reactants apart.", "eV": {"r²SCAN+rVV10": -2.81, "HSE06-D3(BJ)": -2.75, "rev-vdW-DF2": -2.44, "RPBE": -1.47, "ωB97M-V": -2.78}, "agreement": "The slab's 4 methods with dispersion agree on the sign, and span 0.37 eV, or 13% of r²SCAN+rVV10's value. RPBE, without dispersion, has the same sign as r²SCAN+rVV10.", "zero_point_term_to_add_eV": {"r²SCAN+rVV10": 0.26}}, {"quantity": "desorption energy of what leaves", "definition": "The energy of the products apart less that of the path's end. It includes the surface's relaxation afterwards, and no barrier to it was searched for. In r²SCAN+rVV10 its surface after the step lies 0.42 eV above the lowest product found, so a better way to the gas may need up to that much less.", "eV": {"r²SCAN+rVV10": 2.68, "HSE06-D3(BJ)": 2.48, "rev-vdW-DF2": 2.34, "RPBE": 1.27, "ωB97M-V": 2.59}, "agreement": "The slab's 4 methods with dispersion agree on the sign, and span 0.34 eV, or 13% of r²SCAN+rVV10's value. RPBE, without dispersion, has the same sign as r²SCAN+rVV10.", "zero_point_term_to_add_eV": {"r²SCAN+rVV10": -0.21}}], "notes": ["DFT's first path had no barrier, and ended on the surface, before anything left, at -2.81 eV from the reactants apart in r²SCAN+rVV10. It then tried the proposed paths whose products the potential put lower. That gave no path, so this record gives the first."], "states": {"about": "All of these are r²SCAN+rVV10's, unless a key names another method. An atom's number is its place in the cell, and a bonded neighbour is any atom within about 1.3 times the sum of the covalent radii, which at a saddle can be a mere contact. Energies count from the surface before the step, with any arriving gas far away. Stiff vibrations are the harmonic ones above 1300 cm⁻¹, of the atoms around the reacting bonds alone. A slab's gap and edges are those of the whole thin slab at its k-points, surface states and underside included, so they aren't the material's own. Where a molecule has no bound empty level, its LUMO is a state of its box. The dipole is the whole cell's, and is positive where its positive end is on top.", "in_order": [{"state": "the surface before the step", "is": "a minimum", "lengths_Å": {"O123–Hf99": 2.03}, "stiff_vibrations_per_cm": [3840], "bonded_neighbours_Å": {"Hf99": "O123 2.03, O94 2.07, O90 2.12, O103 2.15, O110 2.19, O87 2.19, O76 2.33", "Hf100": "O79 1.98, O103 2.10, O112 2.12, O94 2.13, O109 2.16, O88 2.24", "O123": "H126 0.96, Hf99 2.03"}, "bader_charges_e": {"Hf99": 2.72, "Hf100": 2.69, "O123": -1.25}, "gap_eV": {"r²SCAN+rVV10": 4.86, "HSE06-D3(BJ)": 5.98}, "band_edges_from_the_vacuum_eV": {"r²SCAN+rVV10": {"highest_filled": -7.01, "lowest_empty": -2.15}, "HSE06-D3(BJ)": {"highest_filled": -7.74, "lowest_empty": -1.76}}, "dipole_e_Å": 0.01}, {"state": "the first arriving gas", "is": "a molecule of HCl", "lengths_Å": {"Cl127–H128": 1.28}, "stiff_vibrations_per_cm": [2974], "bonded_neighbours_Å": {"Cl127": "H128 1.28", "H128": "Cl127 1.28"}, "bader_charges_e": {"Cl127": -0.29, "H128": 0.29}, "homo_lumo_gap_eV": {"r²SCAN+rVV10": 7.77, "HSE06-D3(BJ)": 8.29}}, {"state": "the second arriving gas", "is": "a molecule of H₂O", "lengths_Å": {"O129–H130": 0.96}, "stiff_vibrations_per_cm": [1642, 3811, 3913], "bonded_neighbours_Å": {"O129": "H130 0.96, H131 0.96", "H130": "O129 0.96"}, "bader_charges_e": {"O129": -1.13, "H130": 0.57}, "homo_lumo_gap_eV": {"r²SCAN+rVV10": 7.22, "HSE06-D3(BJ)": 7.97}}, {"state": "the adsorbed complex", "is": "a minimum off the path, the lowest that was found with the gas whole, which may lie at another site", "lengths_Å": {"O129–H128": 3.17, "Cl127–H128": 1.32, "O129–H130": 1.01, "O129–Hf101": 2.27, "H130–O121": 1.61}, "stiff_vibrations_per_cm": [1662, 2338, 2818, 3807, 3836], "bonded_neighbours_Å": {"Hf101": "O80 2.06, O105 2.11, O113 2.16, O95 2.16, O111 2.16, O89 2.25, O129 2.27", "O121": "H124 0.96, Hf97 2.08", "Cl127": "H128 1.32", "H128": "Cl127 1.32", "O129": "H131 0.96, H130 1.01, Hf101 2.27", "H130": "O129 1.01"}, "bader_charges_e": {"Hf101": 2.74, "O121": -1.27, "Cl127": -0.45, "H128": 0.4, "O129": -1.24, "H130": 0.66, "sum over the atoms from the gas": -0.04}, "gap_eV": {"r²SCAN+rVV10": 4.85, "HSE06-D3(BJ)": 5.97}, "dipole_e_Å": -0.07, "other_bonds_since_the_reactants": "Hf101–O129 formed"}, {"state": "the path's start", "is": "no minimum, but the point from which DFT's free relaxation began, as the potential's search placed it", "energy_eV": -0.45, "lengths_Å": {"Hf100–Cl127": 4.67, "O129–H128": 1.76, "O123–H130": 3.21, "Cl127–H128": 1.31, "O129–H130": 0.96, "O123–Hf99": 2.05}}, {"state": "the path's end", "is": "a minimum", "energy_eV": -2.81, "lengths_Å": {"Hf100–Cl127": 2.68, "O129–H128": 0.99, "O123–H130": 0.99, "Cl127–H128": 2.17, "O129–H130": 3.56, "O123–Hf99": 2.22}, "stiff_vibrations_per_cm": [1567, 1651, 3143, 3273, 3783, 3863], "bonded_neighbours_Å": {"Hf99": "O94 2.04, O90 2.11, O103 2.14, O87 2.16, O110 2.16, O76 2.19, O123 2.22", "Hf100": "O79 2.06, O112 2.10, O103 2.11, O109 2.14, O94 2.18, O88 2.28, Cl127 2.68", "O123": "H126 0.96, H130 0.99, Hf99 2.22", "Cl127": "Hf100 2.68", "H128": "O129 0.99", "O129": "H131 0.97, H128 0.99, Hf106 2.33", "H130": "O123 0.99"}, "bader_charges_e": {"Hf99": 2.73, "Hf100": 2.72, "O123": -1.25, "Cl127": -0.74, "H128": 0.62, "O129": -1.21, "H130": 0.64}, "gap_eV": {"r²SCAN+rVV10": 4.86, "HSE06-D3(BJ)": 5.93}, "dipole_e_Å": 0.2, "other_bonds_since_the_reactants": "Hf106–O129 formed"}, {"state": "the surface after the step", "is": "a minimum", "lengths_Å": {"Hf100–Cl127": 2.46}, "bonded_neighbours_Å": {"Hf99": "O94 2.01, O76 2.08, O110 2.11, O103 2.11, O90 2.12, O87 2.16", "Hf100": "O112 2.13, O103 2.13, O109 2.14, O79 2.17, O94 2.22, O88 2.32, Cl127 2.46", "Cl127": "Hf100 2.46"}, "bader_charges_e": {"Hf99": 2.69, "Hf100": 2.71, "Cl127": -0.72}, "gap_eV": {"r²SCAN+rVV10": 4.18, "HSE06-D3(BJ)": 5.17}, "band_edges_from_the_vacuum_eV": {"r²SCAN+rVV10": {"highest_filled": -6.83, "lowest_empty": -2.65}, "HSE06-D3(BJ)": {"highest_filled": -7.43, "lowest_empty": -2.26}}, "dipole_e_Å": -0.36}, {"state": "the first leaving gas", "is": "a molecule of H₂O", "lengths_Å": {"O123–H130": 0.96}, "stiff_vibrations_per_cm": [1642, 3809, 3912], "bonded_neighbours_Å": {"O123": "H130 0.96, H126 0.96", "H130": "O123 0.96"}, "bader_charges_e": {"O123": -1.14, "H130": 0.57}, "homo_lumo_gap_eV": {"r²SCAN+rVV10": 7.22, "HSE06-D3(BJ)": 7.97}}, {"state": "the second leaving gas", "is": "a molecule of H₂O", "lengths_Å": {"O129–H128": 0.96}, "stiff_vibrations_per_cm": [1642, 3811, 3913], "bonded_neighbours_Å": {"H128": "O129 0.96", "O129": "H131 0.96, H128 0.96"}, "bader_charges_e": {"H128": 0.57, "O129": -1.13}, "homo_lumo_gap_eV": {"r²SCAN+rVV10": 7.22, "HSE06-D3(BJ)": 7.97}}]}, "structures": {"about": "Positions in Å of the reacting groups and the atoms that hold them, with the vacuum along +z. The minima and saddles are r²SCAN+rVV10's. The slab is periodic in its plane, so two bonded atoms may be printed a cell apart.", "the path's start": "O76 1.63 5.63 12.51; O79 -1.05 6.68 12.86; O87 3.20 7.20 13.92; O88 -3.18 7.33 14.09; O90 2.43 3.66 14.08; O94 0.00 5.07 14.77; Hf99 1.99 5.60 14.81; Hf100 -1.11 6.89 14.83; O103 0.91 7.44 15.01; Hf106 -1.26 3.46 15.05; O109 -1.54 8.92 15.41; O110 4.06 5.24 15.41; O112 -2.34 5.33 15.57; O123 1.74 4.96 16.74; H126 2.56 4.95 17.23; Cl127 -0.33 6.60 19.42; H128 0.13 5.42 19.79; O129 0.74 3.85 20.27; H130 1.17 3.45 19.51; H131 1.42 3.89 20.96", "the path's end": "O76 1.63 5.64 12.54; O79 -1.07 6.63 12.90; O87 3.22 7.22 13.90; O88 -3.20 7.35 14.10; O90 2.42 3.66 14.08; O94 0.04 5.07 14.94; Hf99 1.99 5.64 14.70; Hf100 -1.13 6.91 14.95; O103 0.90 7.48 14.88; Hf106 -1.28 3.48 15.13; O109 -1.55 8.97 15.36; O110 3.99 5.25 15.43; O112 -2.39 5.32 15.46; O123 1.85 5.72 16.91; H126 2.60 5.71 17.51; Cl127 -0.84 6.76 17.61; H128 -1.41 4.67 17.59; O129 -1.60 3.71 17.43; H130 1.03 6.10 17.33; H131 -2.53 3.61 17.68"}, "run_times": ["search for the step's paths with the learned potential PET-MAD and D3(BJ) (131 atoms): 2,555 s on 16 vCPUs (AMD EPYC).", "starts for a second search with the learned potential PET-MAD and D3(BJ) (131 atoms): 289 s on 8 vCPUs (Intel Xeon).", "searches for saddles and their ends with a learned potential, and not DFT (131 atoms): 142 s on one shared H100.", "single points on a second search's paths with the learned potential PET-MAD and D3(BJ) (131 atoms): 116 s on 4 vCPUs (Intel Xeon).", "r²SCAN+rVV10 relaxation, with the learned potential PET-MAD choosing the steps, 10 runs (125 to 131 atoms): 41 to 158 s each on 16 vCPUs (AMD EPYC, AMD EPYC 9755, Intel Xeon 6975P-C).", "r²SCAN+rVV10 single point, with a search for lower electronic states, 12 runs (125 to 131 atoms): 95 to 300 s each on 16 vCPUs (AMD EPYC, AMD EPYC 9755, Intel Xeon 6975P-C).", "r²SCAN+rVV10 relaxation of a molecule in the DFT code, with the learned potential PET-MAD choosing the steps, 6 runs (2 to 3 atoms): 9 to 27 s each on 8 vCPUs (AMD EPYC).", "r²SCAN+rVV10 single point of a molecule in the DFT code, with a search for lower electronic states, 6 runs (2 to 3 atoms): 13 to 23 s each on 8 vCPUs (AMD EPYC).", "r²SCAN+rVV10 search for saddles and their ends in the DFT code, with the learned potential PET-MAD choosing the steps, 2 runs (131 atoms): 537 to 1,455 s each on 16 vCPUs (AMD EPYC).", "rev-vdW-DF2 single point, with a search for lower electronic states, 6 runs (125 to 131 atoms): 53 to 148 s each on 16 vCPUs (AMD EPYC, AMD EPYC 9755, Intel Xeon 6975P-C).", "RPBE single point, with a search for lower electronic states, 6 runs (125 to 131 atoms): 41 to 101 s each on 16 vCPUs (AMD EPYC, AMD EPYC 9755, Intel Xeon 6975P-C).", "HSE06-D3(BJ) single point, with a search for lower electronic states, 5 runs (125 to 131 atoms): 21 to 29 s each on one H100.", "ωB97M-V single point, with a search for lower electronic states, 4 runs (125 to 131 atoms): 51 to 59 s each on one H100.", "rev-vdW-DF2 single point of a molecule in the DFT code, with a search for lower electronic states, 6 runs (2 to 3 atoms): 9 to 19 s each on 8 vCPUs (AMD EPYC).", "RPBE single point of a molecule in the DFT code, with a search for lower electronic states, 6 runs (2 to 3 atoms): 6 to 15 s each on 8 vCPUs (AMD EPYC).", "HSE06-D3(BJ) single point of a molecule in the DFT code, with a search for lower electronic states, 6 runs (2 to 3 atoms): 11 to 22 s each on 8 vCPUs (AMD EPYC).", "ωB97M-V single point of a molecule in the DFT code, with a search for lower electronic states, 6 runs (2 to 3 atoms): 30 to 72 s each on 8 vCPUs (AMD EPYC).", "HSE06-D3(BJ) single point, with a search for lower electronic states (126 atoms): 23 s on one H200.", "ωB97M-V single point, with a search for lower electronic states, 2 runs (126 atoms): 45 to 50 s each on one H200.", "rev-vdW-DF2 single points on 3 structures in the DFT code, with a search for lower electronic states (131 atoms): 311 s on 16 vCPUs (AMD EPYC 9755).", "RPBE single points on 3 structures in the DFT code, with a search for lower electronic states (131 atoms): 216 s on 16 vCPUs (Intel Xeon 6975P-C).", "HSE06-D3(BJ) single points on 3 structures in the DFT code, with a search for lower electronic states (131 atoms): 66 s on one H100.", "ωB97M-V single points on 3 structures in the DFT code, with a search for lower electronic states (131 atoms): 173 s on one H100.", "r²SCAN+rVV10 force constants by finite differences in the DFT code, 7 runs (125 to 131 atoms): 757 to 1,967 s each on 16 vCPUs (AMD EPYC, AMD EPYC 9755, Intel Xeon 6975P-C).", "r²SCAN+rVV10 force constants by finite differences in the DFT code, 6 runs (2 to 3 atoms): 27 to 78 s each on 8 vCPUs (AMD EPYC).", "search for the lowest product with the learned potential PET-MAD and D3(BJ) (131 atoms): 522 s on 16 vCPUs (AMD EPYC)."]}